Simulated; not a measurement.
{"formula": "Mn2OF3", "space_group": "Cmcm", "property": "orbital make-up of the electronic states", "method": {"name": "r²SCAN+U (U = 1.7 eV on Mn), with Löwdin's projections of the states", "program": "our DFT code", "known_error": "In our tests on eleven compounds of Cr to Ni, VASP's U, which acts on other orbitals than our DFT code's, gave the d states 1 to 9 points more of the valence edge, in one made the lowest empty state another band's, and moved the d states' centre up by up to 0.4 eV and the anion's p down by up to 0.6 in the five where those were compared, while another choice of orbitals often changes a share by 10 to 60% of itself."}, "notes": ["Our DFT code projects the states on free atoms' orbitals, made orthogonal by Löwdin's method, and our own script averages over energy, so counts and shares are approximate.", "A shell's centre is the mean energy of the middle 80% of its filled states, over all its element's atoms, and its marks are the means around their 10% and 90% points. Its count includes its share of the bonds, so a formally empty shell has one too.", "What a shell has below the lowest energy that is counted, as in the 2s bands of N, O and F, is left out, so its count can be short.", "Energies are from the valence-band top, and states are counted down to −12 eV. A shell may have gaps between its marks, so its centre is a mean and needn't be a level. Weight in a distant band can pull a mark far out, and the centre too.", "The U lowers the filled states of the shell that it acts on and raises the empty ones, so these figures depend on its size.", "The shares of the highest filled and the lowest empty state are means over any states that are degenerate with them. Those within 0.3 eV can differ, since a flatter band nearby can outweigh that state.", "The rest of the states lies in shells that aren't named, such as most elements' outer s, or in no orbital, as between the atoms. Most metals' empty p shells aren't projected on, so their neighbours' counts and shares take in part of that weight.", "The remaining notes are on the crystal's structure and ground state.", "In our tests on five chlorides and bromides, the gap in r²SCAN with a U was up to 1.5 eV too narrow. We have tested no fluoride, whose gap may be several eV too narrow.", "r²SCAN+U can choose the wrong magnetic order, or give one to a crystal that really has none."], "caution": "The crystal's structure or ground state is in some doubt; see the notes after the results.", "structure": {"cell": {"a": 7.009, "b": 6.683, "c": 12.338}, "sites": [["Mn", "4a", 0, 0, 0], ["Mn", "4c", 0, 0.0119, 0.25], ["Mn", "8f", 0, 0.4596, 0.6249], ["O", "8f", 0, 0.1627, 0.6262], ["F", "8e", 0.2928, 0, 0], ["F", "8f", 0, 0.2183, 0.1298], ["F", "8g", 0.1972, 0.5276, 0.25]], "relaxed_in": "r²SCAN+U (U = 1.7 eV on Mn)", "starting_structure": "a calculated one from the Materials Project"}, "values": {"filled_shells": {"Mn 3d": {"electrons_per_atom": 5.0, "centre_eV": -3.29, "lower_mark_eV": -6.3, "upper_mark_eV": -0.9}, "O 2p": {"electrons_per_atom": 5.1, "centre_eV": -3.43, "lower_mark_eV": -5.9, "upper_mark_eV": -1.0}, "F 2p": {"electrons_per_atom": 5.7, "centre_eV": -5.4, "lower_mark_eV": -6.8, "upper_mark_eV": -3.3}}, "shares_within_0.3_eV_of_the_valence_band_top_percent": {"Mn 3d": 56, "O 2p": 26, "F 2p": 12, "the rest": 6}, "shares_within_0.3_eV_of_the_conduction_band_bottom_percent": {"Mn 3d": 54, "O 2p": 31, "F 2p": 9, "the rest": 6}, "shares_of_the_highest_filled_state_percent": {"Mn 3d": 53, "O 2p": 28, "F 2p": 14, "the rest": 5}, "shares_of_the_lowest_empty_state_percent": {"Mn 3d": 54, "O 2p": 33, "F 2p": 6, "the rest": 7}}, "ground_state": {"method": "r²SCAN+U", "program": "our DFT code", "energy_above_hull_meV_per_atom": 50, "magnetic_order": "antiferromagnetic"}, "notes_on_the_results": {"notes": ["The remaining notes are on the crystal's structure and ground state.", "Another structure of this formula, one from the Materials Project in space group Imma, lies 19 meV per atom below the crystal.", "The electrons with a U may settle in several states, and this is the lowest that a search found in this cell."]}, "run_times": {"this_property": ["Our DFT code, r²SCAN+U single point with density of states (48 atoms, 60 k-points, 360-point k-mesh for the density of states, spin-polarised): 9.3 min on 16 vCPUs (Intel Xeon)."]}}